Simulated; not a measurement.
{"film": "amorphous In–Ga oxide (In:Ga = 1:2)", "defect": "a doubly ionised oxygen vacancy", "series": "Oxygen vacancies in whole cells of amorphous In–Ga–Zn oxides, from film to film", "method": "Plane-wave PAW DFT in our DFT code, at the one k-point (¼, ¼, ¼) and at the film's own fixed lattice. r²SCAN found the structures, with the middle of a smooth cutoff at 330 eV in the searches and then at 540 eV. HSE06, DD-PBE0 and HISS are single points at those structures, at 510 eV. DD-PBE0 has 1/ε∞ = 0.284 of exact exchange, by the film's calculated ε∞, and HISS is a double range-separated hybrid. An even number of electrons was relaxed without spin, and then tested for a lower magnetic state in r²SCAN, but not in the hybrids. \"HSE06, relaxed\" has each structure converged again in HSE06. The search alone was at the k-point (½, ½, ½). A site is named by the metals about its O in the perfect film. A vacancy's site is the O's place that is left over when all O are matched to those by the least movement. The vacancy was relaxed at every O, and again with each near O halfway into it. Further starts came from a learned potential, which relaxed nine hard shakes at every O, and annealed the 16 lowest sites for 16 ps at up to 900 K. The neutral vacancy was relaxed at every O and about the lowest ionised forms, with metals drawn together, but had no anneal of its own, which may raise the level. A neutral form counts only if it keeps its electrons, though one that gives them to the conduction band may lie lower. A minimum or a hop wasn't kept if its atoms that move over 0.5 Å (16 or more, for a neutral form) form a chain across the cell, and so join their own images. A glass can relax for good when it's disturbed. So at low or limiting minima the defect was undone and the film relaxed, and any gain of over 0.05 eV was added back there, and at each minimum that is nearer to that film than to the first. That test can miss a gain, so a low site may still owe some of its depth to one. It can also find a gain that a form hadn't taken, which puts that form too high. A vacancy's O was put back in its own place and in other holes, 24 of them for the lowest sites. A minimum's chain across the cell was counted from the first film. But once the search had ended, up to two refused minima of charge +2 were tested further, if they lay over 0.05 eV under the lowest and had no chain as counted from a film that had relaxed for good. Each was kept if it stayed that low after more tests for a gain, and also after allowing for its change against plain vacancies in a cell four times as large. A gain that those tests found was also added back at any kept minimum that is nearer to its film than to every earlier one. The table's energies are r²SCAN single points at 540 eV on the search's structures. An O's lowest minimum may also be one that the search for hops came upon, and the low sites were searched hardest. The cell's lowest were relaxed again at 540 eV. A linear fit of ours, of the hybrids' energies to interatomic distances, then picked any further minima of charge +2 that a hybrid might put under the lowest, and up to three of those were converged too. One was passed over if it lay in another relaxed film, or if its own or a neighbour's undoing showed a gain in r²SCAN, or by that fit one of over half its depth in a hybrid. No value is the fit's. A formation energy has the Fermi level at the same method's conduction edge, with the atoms at rest, counts O from ½O₂ and H from ½H₂, and has Kumagai and Oba's correction for a charge's images, as the mean over the cell's converged structures at that charge. The level is the Fermi level at which the lowest forms that were found at the two charges tie, wherever they lie in the cell. It's counted from that edge, so one in the gap is negative. Lengths, charges and harmonic wavenumbers are r²SCAN's. In, Ga and Zn count as bonded to O within 2.65, 2.35 and 2.5 Å, and to H within 2.45, 2.2 and 2.25. A bond to O is broken or made if it passes that by 0.15 Å on both sides.", "film's_making": "The film is modelled by 8 cubic, periodic and stoichiometric cells of 180 atoms, with no surface and no hydrogen of their own. A learned potential cooled each from a melt, at 10 K/ps from 1,900 to 700 K, at no pressure. r²SCAN relaxed the cells to zero pressure, though a cube keeps a shear stress of about 1 GPa, and aged them: it put a vacancy (neutral, and +2) or a proton at each O, or a hydride beside each metal atom, relaxed, undid that and relaxed again, and kept any form that was over 0.04 eV lower with no O–O or metal–metal bond. A wider search can still find lower ones. A sputtered or ALD film isn't made so, and its structure may differ.", "known_errors": "In six cells of different compositions, r²SCAN's search for the ionised vacancy went on with more starts at every O, about 65% more hops and a longer anneal at 1,000 K, which lowered the lowest site in two, by 0.05 and 0.15 eV (2 and 10% of the long-range barrier). None of those cells was of lowered density. A minimum that is nearer to several relaxed films than to the first takes the greatest of their gains, which may be too much. At the search's own sites every method takes r²SCAN's gain, which the lowest has in about a third of the cells. Some of a site's depth in a hybrid may be a gain of the film's that r²SCAN lacks. The remaining tests were of defects at single sites in such films. Forms in five compositions were relaxed again in cells eight times as large, in r²SCAN at the lower cutoff and with no new search. Some bare vacancies then gave their electrons to the band, and fell by 0.4 to 1.5 eV (30% of r²SCAN's gap or more), so the small cell can hold forms that a film wouldn't. They were all three neutral ones whose filled level lay within 0.3 eV of the conduction edge, three of 13 from there to 0.7, and seven of nine at +1 within 0.6, but none of 13 deeper forms. With electrons kept at the defect, 39 levels moved by 0.05 eV (root mean square; 4% of that gap), and 81 formation energies by 0.06, but 20 others, in which more than five atoms move over 0.5 Å, by 0.18 (15%). At the same structures, 16 r²SCAN levels differed in VASP by 0.04 eV, and 40 formation energies by 0.07 (root mean squares; 3 and 5% of the gap). From each method's conduction edge, 29 levels lay on average 0.57 eV higher in r²SCAN than in the RPA with G₀W₀'s edge, and 0.40 higher in HSE06 (19 and 14% of G₀W₀'s gap). DD-PBE0's and HISS's differed from the RPA's by 2 and 5% of it (root mean squares), though their gaps are 17% wider.", "lab_check": "We found no measured thermodynamic level or formation energy of this defect in an amorphous film, so those and their trends with composition are unchecked. In crystalline ZnO, each method makes the vacancy deep, with no stable +1 charge, as is observed. Its filled level's depth there was 32% (1.0 eV) less than its absorption peak's energy in HSE06, which misses our bar of 0.8 eV, and 9 to 11% less in DD-PBE0 and HISS. With no bar set, 53 neutral vacancies' filled levels in amorphous InGaZnO₄ were compared with the mean optical depths of states in two sorts of transistor, which were put down to vacancies only by comparison with DFT. On average HSE06's were 17 and 31% too shallow, DD-PBE0's 36 and 13% too deep, and HISS's within 15%. HSE06's gap of amorphous InGaZnO₄ is 21% under measured ones, and DD-PBE0's and HISS's are 8 to 9% over.", "cell": {"name": "cell 5", "atoms": "In24 Ga48 O108", "side_Å": 13.04, "film's_density_g/cm³": 5.82, "defects_per_cm³": "5e+20"}, "table_in_r²SCAN": {"columns": "the O that was taken out and its metals; after a plain relaxation, the O whose place is vacant, the furthest move of an atom in Å and the energy; and the energy of the lowest minimum that was found with the first O's place vacant. Energies are in eV, over the table's lowest.", "rows": ["72 InGa2 72 0.5 4.42 4.42", "73 In2Ga 97 1.7 1.26 1.27", "74 InGa2 74 0.5 1.90 1.89", "75 InGa2 75 0.9 2.41 2.28", "76 Ga3 76 0.9 0.79 0.78", "77 InGa2 77 1.0 2.43 1.44", "78 In2Ga 78 0.9 1.94 1.70", "79 InGa2 79 0.9 2.28 1.72", "80 In3Ga 137 2.2 0.59 none", "81 Ga3 81 1.1 1.27 1.11", "82 In3 82 1.2 2.13 1.91", "83 In2Ga 83 0.8 1.75 1.75", "84 InGa2 84 0.9 1.13 1.12", "85 In3Ga 136 3.0 0.11 0.85", "86 InGa2 86 1.1 1.22 1.07", "87 In2Ga2 136 2.6 0.14 none", "88 InGa2 88 1.0 1.45 0.92", "89 In3 89 0.8 2.31 2.31", "90 In2Ga2 90 0.9 2.62 2.62", "91 InGa3 136 2.4 0.14 0.68", "92 In2Ga 92 0.8 0.59 0.51", "93 Ga3 93 0.7 3.08 3.04", "94 In3Ga 136 2.1 0.14 1.09", "95 Ga4 95 0.6 2.28 2.28", "96 In2Ga 96 1.3 1.50 1.50", "97 InGa2 97 1.4 0.63 0.47", "98 InGa2 98 1.3 0.84 0.79", "99 In2Ga 99 1.2 1.48 0.00", "100 Ga3 178 1.5 1.35 none", "101 InGa2 101 1.0 0.52 0.02", "102 InGa2 102 1.1 2.66 2.66", "103 InGa2 97 2.0 0.85 1.53", "104 Ga4 104 1.0 1.24 1.05", "105 In2Ga2 105 0.6 0.89 0.40", "106 Ga3 106 1.2 0.63 0.51", "107 Ga3 128 2.1 0.69 1.24", "108 In2Ga 105 2.4 0.89 1.58", "109 InGa2 109 1.0 2.22 2.22", "110 InGa2 110 0.9 1.77 1.77", "111 InGa2 111 1.2 2.24 2.02", "112 InGa2 76 1.8 1.40 none", "113 In3Ga 113 0.6 1.63 1.63", "114 Ga3 114 0.8 1.60 1.60", "115 InGa2 92 1.8 1.48 1.73", "116 InGa2 116 0.7 1.68 1.67", "117 Ga3 117 1.3 0.71 0.71", "118 Ga2 101 1.9 0.52 0.54", "119 Ga3 119 0.8 0.98 0.78", "120 InGa2 99 1.8 2.07 3.35", "121 In2Ga 121 1.4 1.29 1.02", "122 In2Ga2 122 0.7 1.97 1.97", "123 InGa2 123 0.8 1.20 1.20", "124 Ga3 124 1.1 1.56 1.56", "125 In2Ga2 125 0.8 0.81 0.58", "126 In2Ga 126 0.6 2.50 2.03", "127 InGa2 127 0.7 2.78 2.27", "128 Ga3 128 0.7 0.69 0.63", "129 InGa2 129 1.1 2.94 2.94", "130 InGa2 99 2.5 1.52 none", "131 InGa2 131 0.9 0.95 0.93", "132 InGa2 132 0.8 1.64 1.64", "133 Ga3 133 1.1 2.36 2.36", "134 InGa2 134 0.4 2.20 1.83", "135 InGa3 135 0.8 1.97 1.97", "136 In2Ga 136 0.8 0.11 0.11", "137 In3Ga 137 0.8 0.59 0.59", "138 InGa2 76 1.8 0.90 none", "139 InGa3 139 0.8 1.91 1.88", "140 In2Ga 140 0.6 1.47 1.43", "141 In2Ga2 141 0.8 1.65 1.65", "142 Ga3 142 1.2 0.77 0.70", "143 Ga3 143 1.4 1.71 1.71", "144 Ga4 144 0.6 1.57 1.54", "145 Ga3 145 0.8 1.73 0.86", "146 InGa2 146 0.7 1.40 1.31", "147 In3Ga 147 0.5 2.42 1.91", "148 In3Ga 148 0.9 1.88 1.88", "149 InGa2 149 1.1 1.95 1.95", "150 Ga3 150 0.9 1.85 1.35", "151 In2Ga 151 0.6 3.33 3.33", "152 InGa2 101 2.2 0.57 1.54", "153 In2Ga2 153 0.6 2.18 2.18", "154 In4 154 1.1 1.87 1.81", "155 Ga3 155 0.6 1.40 0.89", "156 In2Ga 156 1.0 1.54 1.41", "157 In2Ga 157 0.7 2.52 2.12", "159 Ga3 159 1.0 3.49 3.49", "160 In2Ga2 160 1.3 1.20 1.20", "161 InGa2 161 1.3 1.99 1.99", "162 Ga3 105 2.0 0.96 1.05", "163 In2Ga2 163 0.9 2.31 2.29", "164 In2Ga2 164 1.3 1.46 1.46", "165 In2Ga 179 2.6 1.22 2.22", "166 Ga3 166 1.5 2.47 2.47", "167 InGa2 167 0.7 1.95 1.95", "168 InGa2 168 0.7 1.78 1.40", "169 InGa2 169 0.7 1.36 1.29", "170 InGa2 170 1.3 1.63 1.63", "171 Ga3 171 1.1 1.30 1.25", "172 Ga3 172 1.0 2.60 2.60", "173 In2Ga2 173 0.5 1.87 1.87", "174 InGa2 174 0.6 2.14 1.97", "175 InGa2 175 1.2 0.71 0.71", "176 In2Ga 176 0.6 1.71 1.71", "177 InGa2 177 0.7 0.85 0.85", "178 Ga3 178 1.0 0.47 0.41", "179 Ga3 179 0.9 1.24 0.26"], "after_a_plain_relaxation": {"mean_eV": 1.56, "standard_deviation_eV": 0.78, "mean_by_metals_eV": {"In3Ga": "1.05 at 7 sites", "InGa3": "1.34 at 3 sites", "Ga3": "1.49 at 24 sites", "In2Ga2": "1.55 at 11 sites", "In2Ga": "1.57 at 16 sites", "InGa2": "1.69 at 39 sites", "Ga4": "1.70 at 3 sites"}}}, "O_whose_plain_relaxation_failed_or_spanned_the_cell": {"In2Ga": 1}, "cell's_gap_eV": {"r²SCAN": 1.83, "HSE06": 2.89, "DD-PBE0": 3.92, "HISS": 3.87, "HSE06, relaxed": 2.94}, "lowest_at_charge_+2": [{"site": "O 99 (In2Ga)", "its_metals_in_the_perfect_film_(and_how_many_O_each_has)": "Ga at 1.79 Å (4 O), In at 2.10 Å (6 O), In at 2.30 Å (6 O)", "film's_change": {"furthest_move": "Ga by 2.59 Å", "move_over_0.5_Å": "3 Ga, 6 O and 4 In", "bonds_broken": "4 In–O and 2 Ga–O", "bonds_made": "8 In–O and 3 Ga–O"}, "atoms_within_3.5_Å_xyz": "In 0.57 0.56 -1.94; O 1.00 -1.61 -1.76; O -1.58 -1.54 -1.39; O -1.47 1.05 -1.92; O 2.48 0.59 -0.79; O -0.57 -2.34 1.32; In 2.34 -1.54 -0.04; O 1.91 -0.95 1.83; O 1.01 2.58 0.87; Ga -2.11 -2.04 0.32; In 0.15 -1.14 2.96; O -3.19 -0.76 1.07", "formation_energy_eV": {"r²SCAN": 2.23, "HSE06": 2.45, "DD-PBE0": 3.34, "HISS": 3.45, "HSE06, relaxed": 2.52}}, {"site": "O 101 (InGa2)", "its_metals_in_the_perfect_film_(and_how_many_O_each_has)": "Ga at 1.90 Å (5 O), Ga at 1.91 Å (5 O), In at 2.15 Å (5 O)", "film's_change": {"furthest_move": "Ga by 1.27 Å", "move_over_0.5_Å": "3 Ga and 9 O", "bonds_broken": "2 In–O and 7 Ga–O", "bonds_made": "1 In–O and 5 Ga–O"}, "atoms_within_3.5_Å_xyz": "O -1.54 -0.26 1.26; O 1.13 -0.32 1.64; Ga -0.13 -1.65 1.16; O -0.61 2.13 0.46; Ga 0.53 1.40 1.74; In -2.04 0.93 -0.55; O -1.07 -2.59 -0.23; O 1.53 -2.42 0.36; O -2.09 -0.51 -2.06; Ga 2.78 -1.00 0.95; O 0.47 -1.58 -2.64; Ga -1.20 -2.11 -1.98; O 2.00 2.33 1.07; O 3.08 -0.68 -0.88; Ga 2.08 -1.91 -1.77", "formation_energy_eV": {"r²SCAN": 2.24, "HSE06": 2.39, "DD-PBE0": 3.26, "HISS": 3.24, "HSE06, relaxed": 2.45}}, {"site": "O 136 (In2Ga)", "its_metals_in_the_perfect_film_(and_how_many_O_each_has)": "Ga at 1.95 Å (5 O), In at 2.14 Å (5 O), In at 2.23 Å (6 O)", "film's_change": {"furthest_move": "In by 0.87 Å", "move_over_0.5_Å": "4 In, 1 Ga and 7 O", "bonds_broken": "4 In–O and 5 Ga–O", "bonds_made": "7 In–O and 2 Ga–O"}, "atoms_within_3.5_Å_xyz": "O -0.14 -0.69 -1.93; Ga 0.35 -2.07 -0.81; O -0.81 1.96 -0.88; O -0.71 -2.22 0.73; Ga -1.50 0.58 -1.95; In -2.18 -0.72 1.11; O 1.66 -0.05 2.14; O 2.26 1.79 -0.64; O -2.77 -0.54 -0.90; In 1.88 1.87 1.35; O 2.01 -2.23 0.07; O 0.09 2.46 2.17; O -1.33 -0.42 2.99; Ga 0.42 -0.76 3.30; In 0.90 2.66 -2.07; O -2.79 1.41 1.56; In -1.49 3.06 0.77", "formation_energy_eV": {"r²SCAN": 2.36, "HSE06": 2.71, "DD-PBE0": 3.65, "HISS": 3.83, "HSE06, relaxed": 2.8}}], "lowest_at_charge_0,_from_228_starts": [{"site": "O 176 (In2Ga)", "trapped_electrons": {"of_the_highest_filled_level": "In with 5 O has 20% (and gains 0.56 e), In with 4 O has 20% (and gains 0.55 e)", "closest_of_those_metals": "In–In at 2.88 Å, against 3.51 in the perfect film"}, "film's_change": {"furthest_move": "Ga by 0.48 Å", "bonds_made": "1 Ga–O"}, "atoms_within_3.5_Å_xyz": "In -0.52 1.23 0.88; In -1.01 -0.52 -1.34; Ga 1.71 -0.83 1.41; O 0.07 -1.57 2.12; O 1.57 0.98 1.88; O 2.77 -0.03 -0.21; O 0.67 -0.21 -2.81; O 0.50 -2.67 -1.17; O 0.09 3.10 0.04; O -2.60 0.94 1.44; O -2.46 1.24 -1.56; O -2.38 -2.25 -0.87", "formation_energy_eV": {"r²SCAN": 2.97, "HSE06": 2.73, "DD-PBE0": 2.8, "HISS": 3.14, "HSE06, relaxed": 2.72}}, {"site": "O 137 (In3Ga)", "trapped_electrons": {"of_the_highest_filled_level": "In with 4 O has 22% (and gains 0.63 e), In with 5 O has 17% (and gains 0.49 e)", "closest_of_those_metals": "In–In at 2.86 Å, against 3.67 in the perfect film"}, "film's_change": {"furthest_move": "In by 0.57 Å", "move_over_0.5_Å": "1 In and 1 Ga", "bonds_broken": "1 In–O and 2 Ga–O", "bonds_made": "3 Ga–O"}, "atoms_within_3.5_Å_xyz": "In -0.10 0.54 -1.57; In 0.86 1.50 0.94; O -0.44 -2.08 0.78; Ga -1.50 -0.81 1.67; In 1.37 -2.04 -0.26; O 2.45 -0.28 0.28; O -0.86 0.92 2.23; O 0.23 -1.68 -2.13; O -2.72 0.03 0.44; O 1.88 0.93 -2.47; O -2.11 -0.20 -2.47; O -1.13 2.33 -2.23", "formation_energy_eV": {"r²SCAN": 3.16, "HSE06": 2.94, "DD-PBE0": 3.02, "HISS": 3.39, "HSE06, relaxed": 2.91}}], "level_(+2/0)_from_the_conduction_edge_eV": {"r²SCAN": 0.37, "HSE06": 0.17, "DD-PBE0": -0.23, "HISS": -0.05, "HSE06, relaxed": 0.14}, "methods_agree_on_its_sign": false, "notes": ["The defect was undone at 74 minima of charge +2, and the film gained under 0.05 eV at each.", "At 540 eV, 2 of the search's low minima became the same structure as another, which is counted once."], "run_times": ["rough r²SCAN relaxations of a search, in our DFT code, 135 runs (179 to 180 atoms): 89 to 1,681 s each on 4 vCPUs (AMD EPYC, Intel Xeon).", "relaxations with a learned potential, and not DFT, 2 runs (179 atoms): 106 to 114 s each on one shared H100.", "anneals by molecular dynamics, and relaxations with a learned potential, and not DFT, 2 runs (179 atoms): 350 to 379 s each on one shared H100.", "r²SCAN single points at the search's sites, with the search for lower states, in our DFT code, 7 runs (179 atoms): 89 to 162 s each on one H100.", "r²SCAN relaxation and single point, in our DFT code, 10 runs (179 to 180 atoms): 197 to 600 s each on 8 vCPUs (AMD EPYC, Intel Xeon).", "single points in HSE06, DD-PBE0, HISS, with the search for lower states, in our DFT code, 22 runs (179 to 180 atoms): 41 to 77 s each on one H100.", "HSE06 relaxation and single point, in our DFT code, 10 runs (179 to 180 atoms): 23 to 38 s each on one H100.", "single points in r²SCAN, HSE06, DD-PBE0, HISS, with the search for lower states, in our DFT code (180 atoms): 138 s on one H100.", "single points in HSE06, with the search for lower states, in our DFT code (180 atoms): 41 s on one H100.", "the whole cell's rough r²SCAN force constants, by finite differences, in our DFT code, 19 runs (179 atoms): 139 to 211 s each on one H100.", "r²SCAN saddle search and single point, in our DFT code, 12 runs (179 atoms): 217 to 562 s each on 8 vCPUs (AMD EPYC, Intel Xeon).", "HSE06 saddle search and single point, in our DFT code, 12 runs (179 atoms): 29 to 54 s each on one H100.", "the molecule O₂ in each method, in our DFT code (2 atoms): 44 s on one H200."]}